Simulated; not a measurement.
{"formula": "PbMn2SnO8", "space_group": "Cmmm", "property": "orbital make-up of the electronic states", "method": {"name": "r²SCAN+U (U = 1.7 eV on Mn), with Löwdin's projections of the states", "program": "our DFT code", "known_error": "In our tests on eleven compounds of Cr to Ni, VASP's U, which acts on other orbitals than our DFT code's, gave the d states 1 to 9 points more of the valence edge, in one made the lowest empty state another band's, and moved the d states' centre up by up to 0.4 eV and the anion's p down by up to 0.6 in the five where those were compared, while another choice of orbitals often changes a share by 10 to 60% of itself."}, "notes": ["Our DFT code projects the states on free atoms' orbitals, made orthogonal by Löwdin's method, and our own script averages over energy, so counts and shares are approximate.", "A shell's centre is the mean energy of the middle 80% of its filled states, over all its element's atoms, and its marks are the means around their 10% and 90% points. Its count includes its share of the bonds, so a formally empty shell has one too.", "What a shell has below the lowest energy that is counted, as in the 2s bands of N, O and F, is left out, so its count can be short.", "Energies are from the valence-band top, and states are counted down to −12 eV, or −17 for Pb 6s and Sn 5s. A shell may have gaps between its marks, so its centre is a mean and needn't be a level. Weight in a distant band can pull a mark far out, and the centre too.", "The U lowers the filled states of the shell that it acts on and raises the empty ones, so these figures depend on its size.", "The shares of the highest filled and the lowest empty state are means over any states that are degenerate with them. Those within 0.3 eV can differ, since a flatter band nearby can outweigh that state.", "The rest of the states lies in shells that aren't named, such as most elements' outer s, or in no orbital, as between the atoms. Most metals' empty p shells aren't projected on, so their neighbours' counts and shares take in part of that weight.", "These states are calculated without spin–orbit coupling, which would split Pb 6p and Sn 5p.", "The remaining notes are on the crystal's structure and ground state.", "In our tests on oxides, the gap in r²SCAN with a U missed measured ones by 0.5 eV on average, and was about as often too wide as too narrow.", "r²SCAN+U can choose the wrong magnetic order, or give one to a crystal that really has none."], "values": {"filled_shells": {"Pb 6s": {"electrons_per_atom": 0.8, "centre_eV": -7.53, "lower_mark_eV": -8.1, "upper_mark_eV": -4.2}, "Pb 6p": {"electrons_per_atom": 0.8, "centre_eV": -4.03, "lower_mark_eV": -5.9, "upper_mark_eV": -1.9}, "Mn 3d": {"electrons_per_atom": 4.7, "centre_eV": -4.1, "lower_mark_eV": -5.8, "upper_mark_eV": -1.6}, "Sn 5s": {"electrons_per_atom": 0.6, "centre_eV": -6.89, "lower_mark_eV": -7.6, "upper_mark_eV": -4.0}, "Sn 5p": {"electrons_per_atom": 0.8, "centre_eV": -4.32, "lower_mark_eV": -6.0, "upper_mark_eV": -2.1}, "O 2p": {"electrons_per_atom": 4.9, "centre_eV": -2.74, "lower_mark_eV": -5.8, "upper_mark_eV": -0.7}}, "shares_within_0.3_eV_of_the_valence_band_top_percent": {"O 2p": 97, "Mn 3d": 2, "the rest": 1}, "shares_within_0.3_eV_of_the_conduction_band_bottom_percent": {"Mn 3d": 52, "O 2p": 17, "Pb 6s": 11, "Sn 5s": 5, "the rest": 15}, "shares_of_the_highest_filled_state_percent": {"O 2p": 99}, "shares_of_the_lowest_empty_state_percent": {"Mn 3d": 55, "Pb 6s": 13, "O 2p": 10, "Sn 5s": 6, "the rest": 16}}, "structure": {"cell": {"a": 6.503, "b": 6.615, "c": 6.215}, "sites": [["Pb", "2a", 0, 0, 0], ["Mn", "4l", 0, 0.5, 0.2541], ["Sn", "2d", 0, 0, 0.5], ["O", "4i", 0, 0.3263, 0], ["O", "4j", 0, 0.3183, 0.5], ["O", "8o", 0.2103, 0, 0.2603]], "relaxed_in": "r²SCAN+U (U = 1.7 eV on Mn)", "starting_structure": "a calculated one from the Open Quantum Materials Database"}, "ground_state": {"method": "r²SCAN+U", "program": "our DFT code", "energy_above_hull_meV_per_atom": 97, "magnetic_order": "antiferromagnetic"}, "run_times": {"this_property": ["Our DFT code, r²SCAN+U single point with density of states (24 atoms, 140 k-points, 648-point k-mesh for the density of states, spin-polarised): 99 s on 16 vCPUs (Intel Xeon)."]}}